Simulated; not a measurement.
{"material": "amorphous Ga₂Hf₂O₇ on GaAs", "family": "amorphous insulators on silicon, germanium and other cubic channels", "design": {"channel": "GaAs", "host": "Ga", "guest": "Hf", "share": 0.5, "nitrogen": 0}, "what": "one periodic stack of amorphous Ga₂Hf₂O₇ and GaAs(001), with two interfaces", "formula": "Ga74Hf26As40O103", "method": "A stack is periodic, with two abrupt interfaces on GaAs(001), and has no native oxide, interlayer, hydrogen or fixed charge. Both of the channel's faces end in Ga. The insulator has just enough extra anions to take the electrons of the faces' cut bonds. The insulator was melted and quenched between the faces by the learned potential PET-MAD, with every mass set to 25 u, under restraints that keep the channel whole, its back bonds free of anions, the anions apart and the film unpolarised. Then r²SCAN relaxed it for up to about eight steps at one k-point, with the channel's inner planes held, and lined up the two sides by the potentials at their atoms. The insulator's edges are medians over 6 cells of the glass alone, which PET-MAD quenched and r²SCAN relaxed. They are from PBE0 with 1/ε∞ of exact exchange, in one snapshot of PET-MAD's zero-point and 300 K vibrations. The channel's edges are HSE06's at r²SCAN's lattice, with the valence edge raised as spin–orbit coupling raises r²SCAN's. The code is our DFT code, but for the channel's lattice and spin–orbit shift and the glass's ε∞, which are VASP's.", "check_against_measurements": {"summary": "This method failed its check, against internal photoemission from one group on 12 channels and photoemission from seven groups on silicon. Between channels, a change in the insulator's conduction edge over the channel's valence edge was 0.68 eV off (root mean square), where 0.5 was allowed and predicting no change gives 0.70. A change of insulator was 0.69 eV off for electrons, against 0.64, and 0.87 for holes, against 0.92. Without silica, both were about twice as far off as predicting no change. Against internal photoemission, the conduction edges of insulators other than silica lay 0.5 eV too low on silicon, on average, and 0.5 eV too high on germanium. Barriers for holes were 0.7 eV too high on average, and Al₂O₃'s and HfO₂'s on silicon 0.9 to 2.3 eV too high. Nine of the alloy channels weren't compared, SiGe among them. The channel's gap, which the barrier for electrons subtracts, is unchecked, as are the density, the permittivity and the bonds.", "properties": {}}, "caveats": ["The potential feels no long-range field, and it sets where the ions near the interface end up, and so the interface's dipole. Melting eight pairs again in r²SCAN moved their mean barriers by up to 0.7 eV, and the standard errors leave that out.", "A stack has a gap if r²SCAN gives it over 0.3 eV at its one k-point. The others are averaged in, and the mean is unsound if they are the majority.", "By our own rule, a cell is partly crystallised if its cations' strongest Bragg peak is over half a perfect crystal's. Glassy ones have 0.15 to 0.4 of it, and some lie between.", "The hybrid's gaps of these glasses can miss those of real films by about 2 eV either way. Silica's is 9.9 eV against a measured 8.9 (Afanas'ev and Stesmans, 2000)."], "this_stack": {"electron_barrier_ev": 1.263, "hole_barrier_ev": 3.102, "r2scan_gap_at_one_k_point_ev": 1.684}, "mean_of_all_stacks": {"electron_barrier_ev": 1.384, "hole_barrier_ev": 2.981, "percent_with_a_gap": 100.0}, "partly_crystallised": false, "strongest_bragg_peak_of_the_cations": 0.25, "mean_atom_of_the_channel_faces": {"bonds_to_insulator_anions": 2.062, "bonds_to_insulator_cations": 0.062, "bonds_along_the_face": 0.0, "share_with_under_four_bonds": 0.062}, "largest_force_left_ev_angstrom": 0.142, "quench_ps": 13.8, "structure_from_learned_potential": {"lattice_angstrom": [[11.336, 0.0, 0.0], [0.0, 11.336, 0.0], [0.0, 0.0, 32.315]], "sites_fractional": [["Ga", 0.9885, 0.9982, 0.4441], ["Ga", 0.2761, 0.2677, 0.4386], ["Ga", 0.0431, 0.5079, 0.4343], ["Ga", 0.2854, 0.7879, 0.4383], ["Ga", 0.5079, 0.0045, 0.4308], ["Ga", 0.7175, 0.2266, 0.4386], ["Ga", 0.4785, 0.4863, 0.4441], ["Ga", 0.7164, 0.7026, 0.446], ["As", 0.1402, 0.3701, 0.3906], ["As", 0.3719, 0.1245, 0.3916], ["As", 0.123, 0.8794, 0.3975], ["As", 0.3756, 0.6273, 0.3969], ["As", 0.6149, 0.3738, 0.3955], ["As", 0.8805, 0.1353, 0.3972], ["As", 0.6383, 0.8638, 0.397], ["As", 0.878, 0.6186, 0.4017], ["Ga", 0.0001, 0.2512, 0.3502], ["Ga", 0.2451, 0.9985, 0.3503], ["Ga", 0.0004, 0.7499, 0.353], ["Ga", 0.2547, 0.5073, 0.3495], ["Ga", 0.4999, 0.2505, 0.3498], ["Ga", 0.7592, 0.0021, 0.3531], ["Ga", 0.5036, 0.7511, 0.3518], ["Ga", 0.7492, 0.4946, 0.3533], ["As", 0.125, 0.125, 0.307], ["As", 0.375, 0.375, 0.307], ["As", 0.125, 0.625, 0.307], ["As", 0.375, 0.875, 0.307], ["As", 0.625, 0.125, 0.307], ["As", 0.875, 0.375, 0.307], ["As", 0.625, 0.625, 0.307], ["As", 0.875, 0.875, 0.307], ["Ga", 0.0, 0.0, 0.2631], ["Ga", 0.25, 0.25, 0.2631], ["Ga", 0.0, 0.5, 0.2631], ["Ga", 0.25, 0.75, 0.2631], ["Ga", 0.5, 0.0, 0.2631], ["Ga", 0.75, 0.25, 0.2631], ["Ga", 0.5, 0.5, 0.2631], ["Ga", 0.75, 0.75, 0.2631], ["As", 0.125, 0.375, 0.2193], ["As", 0.375, 0.125, 0.2193], ["As", 0.125, 0.875, 0.2193], ["As", 0.375, 0.625, 0.2193], ["As", 0.625, 0.375, 0.2193], ["As", 0.875, 0.125, 0.2193], ["As", 0.625, 0.875, 0.2193], ["As", 0.875, 0.625, 0.2193], ["Ga", 0.0, 0.25, 0.1754], ["Ga", 0.25, 0.0, 0.1754], ["Ga", 0.0, 0.75, 0.1754], ["Ga", 0.25, 0.5, 0.1754], ["Ga", 0.5, 0.25, 0.1754], ["Ga", 0.75, 0.0, 0.1754], ["Ga", 0.5, 0.75, 0.1754], ["Ga", 0.75, 0.5, 0.1754], ["As", 0.125, 0.125, 0.1316], ["As", 0.375, 0.375, 0.1316], ["As", 0.125, 0.625, 0.1316], ["As", 0.375, 0.875, 0.1316], ["As", 0.625, 0.125, 0.1316], ["As", 0.875, 0.375, 0.1316], ["As", 0.625, 0.625, 0.1316], ["As", 0.875, 0.875, 0.1316], ["Ga", 0.0048, 0.9994, 0.0885], ["Ga", 0.2496, 0.2498, 0.0842], ["Ga", 0.9986, 0.5032, 0.0907], ["Ga", 0.249, 0.7563, 0.0872], ["Ga", 0.5008, 0.9997, 0.0837], ["Ga", 0.7475, 0.2502, 0.0873], ["Ga", 0.4964, 0.5041, 0.0861], ["Ga", 0.7408, 0.756, 0.0862], ["As", 0.1155, 0.3889, 0.0439], ["As", 0.377, 0.1216, 0.0388], ["As", 0.1432, 0.896, 0.0447], ["As", 0.3758, 0.6396, 0.0401], ["As", 0.6185, 0.3738, 0.0426], ["As", 0.8763, 0.1216, 0.0456], ["As", 0.6273, 0.8774, 0.0327], ["As", 0.8792, 0.6328, 0.0479], ["Ga", 0.9782, 0.2636, 0.0021], ["Ga", 0.2618, 0.0163, 0.9817], ["Ga", 0.0129, 0.7669, 0.0101], ["Ga", 0.2194, 0.5435, 0.0019], ["Ga", 0.4991, 0.2475, 0.9931], ["Ga", 0.8048, 0.9702, 0.9962], ["Ga", 0.4729, 0.7738, 0.9873], ["Ga", 0.7533, 0.504, 0.0087], ["Hf", 0.1053, 0.2879, 0.5901], ["Hf", 0.6906, 0.3389, 0.6757], ["Ga", 0.2772, 0.5685, 0.8407], ["O", 0.9225, 0.8659, 0.9776], ["Hf", 0.2417, 0.7088, 0.745], ["Hf", 0.4793, 0.7265, 0.6826], ["O", 0.1698, 0.48, 0.5656], ["O", 0.2495, 0.9201, 0.6398], ["O", 0.8336, 0.9644, 0.4568], ["O", 0.4087, 0.5512, 0.498], ["O", 0.4065, 0.4428, 0.5864], ["Ga", 0.5931, 0.4697, 0.8407], ["Ga", 0.9268, 0.1181, 0.6646], ["O", 0.7891, 0.2682, 0.892], ["Ga", 0.1845, 0.241, 0.6771], ["Hf", 0.868, 0.7007, 0.5452], ["O", 0.0604, 0.146, 0.5601], ["O", 0.0895, 0.0012, 0.778], ["O", 0.7907, 0.6951, 0.8345], ["O", 0.9217, 0.9304, 0.8435], ["Ga", 0.4843, 0.2091, 0.4977], ["O", 0.6954, 0.3661, 0.8085], ["O", 0.1048, 0.6574, 0.981], ["Ga", 0.2224, 0.4273, 0.7528], ["O", 0.135, 0.9632, 0.9442], ["Ga", 0.8857, 0.8149, 0.8086], ["O", 0.9389, 0.7311, 0.6717], ["O", 0.0936, 0.9898, 0.489], ["O", 0.5799, 0.7099, 0.8696], ["O", 0.0519, 0.6682, 0.5303], ["O", 0.0282, 0.0793, 0.8825], ["O", 0.5581, 0.6665, 0.5662], ["O", 0.0482, 0.2169, 0.645], ["Hf", 0.7873, 0.3691, 0.5383], ["O", 0.7734, 0.1795, 0.6563], ["Ga", 0.6297, 0.7171, 0.8159], ["Hf", 0.6697, 0.8834, 0.7405], ["Ga", 0.4265, 0.2387, 0.7208], ["O", 0.1016, 0.2168, 0.9716], ["Hf", 0.27, 0.5454, 0.6193], ["O", 0.2569, 0.9703, 0.8706], ["O", 0.0089, 0.7062, 0.7972], ["O", 0.3439, 0.1937, 0.668], ["Hf", 0.1919, 0.1157, 0.5227], ["O", 0.4129, 0.8864, 0.4596], ["Ga", 0.6305, 0.0745, 0.6744], ["Hf", 0.6106, 0.8264, 0.5957], ["Hf", 0.8516, 0.4257, 0.9182], ["O", 0.9534, 0.3862, 0.8447], ["Ga", 0.5611, 0.5802, 0.5193], ["O", 0.603, 0.1823, 0.9575], ["O", 0.7637, 0.5485, 0.9546], ["O", 0.1835, 0.0595, 0.7055], ["O", 0.2881, 0.6885, 0.5744], ["O", 0.1349, 0.5628, 0.7376], ["O", 0.3576, 0.115, 0.7488], ["O", 0.3889, 0.3877, 0.7431], ["O", 0.2319, 0.4995, 0.9456], ["O", 0.7669, 0.3018, 0.4846], ["Hf", 0.415, 0.2684, 0.6072], ["O", 0.236, 0.7591, 0.4925], ["Ga", 0.8281, 0.1608, 0.7488], ["Ga", 0.1862, 0.0986, 0.8973], ["O", 0.3894, 0.6184, 0.7255], ["Ga", 0.7576, 0.4449, 0.7571], ["O", 0.1175, 0.196, 0.8103], ["Hf", 0.9471, 0.5753, 0.8329], ["Hf", 0.0894, 0.5925, 0.9211], ["O", 0.3423, 0.8328, 0.7137], ["O", 0.9862, 0.9646, 0.6664], ["O", 0.5775, 0.5718, 0.7942], ["O", 0.1974, 0.2743, 0.886], ["Ga", 0.8176, 0.2851, 0.8362], ["O", 0.4594, 0.8356, 0.6337], ["O", 0.5216, 0.2131, 0.5532], ["O", 0.6787, 0.9645, 0.5451], ["Ga", 0.0099, 0.5172, 0.5559], ["O", 0.288, 0.6816, 0.8013], ["Ga", 0.4573, 0.6362, 0.8994], ["O", 0.2281, 0.426, 0.8101], ["O", 0.0186, 0.4336, 0.933], ["O", 0.3026, 0.6814, 0.8911], ["O", 0.7689, 0.2236, 0.5717], ["O", 0.7322, 0.4675, 0.6314], ["Ga", 0.4958, 0.5149, 0.7466], ["Hf", 0.814, 0.6298, 0.6438], ["O", 0.4379, 0.5062, 0.8626], ["O", 0.186, 0.6646, 0.6531], ["O", 0.218, 0.3739, 0.6388], ["O", 0.9297, 0.5967, 0.5978], ["O", 0.6338, 0.4577, 0.5496], ["O", 0.7411, 0.7529, 0.5002], ["Hf", 0.5625, 0.5204, 0.6092], ["O", 0.5266, 0.1328, 0.6264], ["Ga", 0.0069, 0.0672, 0.824], ["Ga", 0.1204, 0.3331, 0.8406], ["O", 0.908, 0.5966, 0.8951], ["O", 0.6254, 0.8656, 0.7974], ["Hf", 0.9539, 0.9247, 0.9137], ["O", 0.07, 0.8326, 0.5906], ["Ga", 0.3894, 0.934, 0.5137], ["O", 0.0947, 0.8057, 0.7223], ["O", 0.4649, 0.8877, 0.5597], ["O", 0.8648, 0.5329, 0.5215], ["Hf", 0.0879, 0.8158, 0.6491], ["Hf", 0.2388, 0.847, 0.9102], ["O", 0.6104, 0.7301, 0.722], ["Ga", 0.1943, 0.135, 0.7624], ["O", 0.1702, 0.2869, 0.7314], ["O", 0.6318, 0.6799, 0.6425], ["O", 0.117, 0.5549, 0.8598], ["O", 0.801, 0.3102, 0.7288], ["O", 0.8411, 0.8079, 0.7525], ["O", 0.2934, 0.1323, 0.94], ["O", 0.841, 0.3144, 0.9704], ["O", 0.8435, 0.5551, 0.7009], ["O", 0.2499, 0.9407, 0.5478], ["O", 0.6763, 0.9712, 0.6276], ["Hf", 0.9542, 0.6631, 0.732], ["Hf", 0.2466, 0.5942, 0.519], ["O", 0.1761, 0.2338, 0.4799], ["O", 0.8636, 0.1575, 0.8053], ["Hf", 0.7289, 0.6743, 0.9056], ["O", 0.3527, 0.8685, 0.9614], ["O", 0.4169, 0.3304, 0.4646], ["O", 0.3705, 0.0923, 0.5005], ["O", 0.6118, 0.5829, 0.4645], ["O", 0.5787, 0.2169, 0.7048], ["O", 0.9631, 0.3634, 0.5635], ["O", 0.5438, 0.6801, 0.9454], ["O", 0.878, 0.533, 0.7771], ["O", 0.3809, 0.3395, 0.9742], ["O", 0.071, 0.7776, 0.9044], ["O", 0.2697, 0.2228, 0.5721], ["O", 0.5398, 0.3623, 0.642], ["O", 0.808, 0.8219, 0.9095], ["O", 0.5913, 0.127, 0.4619], ["O", 0.9247, 0.8639, 0.5279], ["Ga", 0.7523, 0.1884, 0.9421], ["Ga", 0.7831, 0.9182, 0.506], ["Hf", 0.1009, 0.8434, 0.5311], ["O", 0.829, 0.0467, 0.9445], ["Hf", 0.2293, 0.3106, 0.9466], ["Hf", 0.6519, 0.1066, 0.5822], ["O", 0.1487, 0.5234, 0.4746], ["O", 0.7346, 0.044, 0.7261], ["O", 0.5304, 0.9627, 0.7014], ["O", 0.628, 0.459, 0.7213], ["Ga", 0.3302, 0.8446, 0.5945], ["O", 0.4264, 0.5877, 0.6461], ["Ga", 0.0455, 0.9734, 0.7227], ["O", 0.7063, 0.499, 0.8792], ["O", 0.7783, 0.7595, 0.5928], ["O", 0.9627, 0.124, 0.7213], ["Hf", 0.3463, 0.9923, 0.688]]}, "structure_after_r2scan": {"lattice_angstrom": [[11.336, 0.0, 0.0], [0.0, 11.336, 0.0], [0.0, 0.0, 32.315]], "sites_fractional": [["Ga", 0.9851, 0.995, 0.4444], ["Ga", 0.2715, 0.2647, 0.4389], ["Ga", 0.037, 0.5035, 0.4347], ["Ga", 0.2819, 0.7847, 0.439], ["Ga", 0.5043, 0.9992, 0.431], ["Ga", 0.7143, 0.2201, 0.4389], ["Ga", 0.4755, 0.4825, 0.4438], ["Ga", 0.712, 0.6978, 0.4464], ["As", 0.1375, 0.3685, 0.3908], ["As", 0.3694, 0.1212, 0.3923], ["As", 0.1209, 0.8769, 0.3982], ["As", 0.3725, 0.6252, 0.3975], ["As", 0.6133, 0.3698, 0.3962], ["As", 0.8773, 0.1324, 0.3975], ["As", 0.6355, 0.86, 0.3974], ["As", 0.875, 0.6162, 0.4021], ["Ga", 0.9978, 0.2489, 0.3502], ["Ga", 0.2431, 0.9962, 0.3504], ["Ga", 0.9989, 0.7479, 0.3531], ["Ga", 0.253, 0.5055, 0.3496], ["Ga", 0.4972, 0.2479, 0.35], ["Ga", 0.7564, 0.9994, 0.3532], ["Ga", 0.501, 0.7485, 0.3519], ["Ga", 0.747, 0.4923, 0.3533], ["As", 0.125, 0.125, 0.307], ["As", 0.375, 0.375, 0.307], ["As", 0.125, 0.625, 0.307], ["As", 0.375, 0.875, 0.307], ["As", 0.625, 0.125, 0.307], ["As", 0.875, 0.375, 0.307], ["As", 0.625, 0.625, 0.307], ["As", 0.875, 0.875, 0.307], ["Ga", 0.0, 0.0, 0.2631], ["Ga", 0.25, 0.25, 0.2631], ["Ga", 0.0, 0.5, 0.2631], ["Ga", 0.25, 0.75, 0.2631], ["Ga", 0.5, 0.0, 0.2631], ["Ga", 0.75, 0.25, 0.2631], ["Ga", 0.5, 0.5, 0.2631], ["Ga", 0.75, 0.75, 0.2631], ["As", 0.125, 0.375, 0.2193], ["As", 0.375, 0.125, 0.2193], ["As", 0.125, 0.875, 0.2193], ["As", 0.375, 0.625, 0.2193], ["As", 0.625, 0.375, 0.2193], ["As", 0.875, 0.125, 0.2193], ["As", 0.625, 0.875, 0.2193], ["As", 0.875, 0.625, 0.2193], ["Ga", 0.0, 0.25, 0.1754], ["Ga", 0.25, 0.0, 0.1754], ["Ga", 0.0, 0.75, 0.1754], ["Ga", 0.25, 0.5, 0.1754], ["Ga", 0.5, 0.25, 0.1754], ["Ga", 0.75, 0.0, 0.1754], ["Ga", 0.5, 0.75, 0.1754], ["Ga", 0.75, 0.5, 0.1754], ["As", 0.125, 0.125, 0.1316], ["As", 0.375, 0.375, 0.1316], ["As", 0.125, 0.625, 0.1316], ["As", 0.375, 0.875, 0.1316], ["As", 0.625, 0.125, 0.1316], ["As", 0.875, 0.375, 0.1316], ["As", 0.625, 0.625, 0.1316], ["As", 0.875, 0.875, 0.1316], ["Ga", 0.0043, 0.9997, 0.0886], ["Ga", 0.2502, 0.2492, 0.0845], ["Ga", 0.9973, 0.5047, 0.0901], ["Ga", 0.2493, 0.7559, 0.0872], ["Ga", 0.5017, 0.9982, 0.084], ["Ga", 0.7453, 0.2506, 0.0878], ["Ga", 0.4968, 0.5044, 0.0862], ["Ga", 0.7425, 0.7516, 0.085], ["As", 0.1178, 0.3882, 0.0443], ["As", 0.3741, 0.1176, 0.0398], ["As", 0.1408, 0.894, 0.0445], ["As", 0.3756, 0.638, 0.0402], ["As", 0.6145, 0.3704, 0.0435], ["As", 0.8728, 0.1213, 0.0462], ["As", 0.6268, 0.8757, 0.0329], ["As", 0.8747, 0.6234, 0.0451], ["Ga", 0.9764, 0.2644, 0.0043], ["Ga", 0.2578, 0.0119, 0.9832], ["Ga", 0.0098, 0.7621, 0.0107], ["Ga", 0.2216, 0.5409, 0.0016], ["Ga", 0.4918, 0.2485, 0.9953], ["Ga", 0.8033, 0.9701, 0.9967], ["Ga", 0.4723, 0.7715, 0.9876], ["Ga", 0.7605, 0.4761, 0.0052], ["Hf", 0.0966, 0.282, 0.5906], ["Hf", 0.6839, 0.3277, 0.675], ["Ga", 0.2751, 0.5657, 0.8412], ["O", 0.9226, 0.8676, 0.9789], ["Hf", 0.2394, 0.7039, 0.7451], ["Hf", 0.4747, 0.72, 0.683], ["O", 0.1642, 0.4759, 0.5659], ["O", 0.2453, 0.9166, 0.64], ["O", 0.8304, 0.9672, 0.4586], ["O", 0.4035, 0.5462, 0.4981], ["O", 0.3989, 0.4377, 0.5872], ["Ga", 0.5956, 0.4654, 0.8395], ["Ga", 0.922, 0.1093, 0.6655], ["O", 0.7869, 0.267, 0.8932], ["Ga", 0.1776, 0.2466, 0.6771], ["Hf", 0.8623, 0.6949, 0.5455], ["O", 0.0531, 0.1409, 0.5604], ["O", 0.0833, 0.997, 0.7797], ["O", 0.7893, 0.6946, 0.8344], ["O", 0.9154, 0.9304, 0.8445], ["Ga", 0.4799, 0.2044, 0.4969], ["O", 0.6921, 0.3624, 0.8076], ["O", 0.1072, 0.657, 0.9812], ["Ga", 0.2186, 0.4222, 0.7539], ["O", 0.1343, 0.9594, 0.9449], ["Ga", 0.8839, 0.8148, 0.8093], ["O", 0.9408, 0.7164, 0.6723], ["O", 0.0896, 0.9847, 0.4898], ["O", 0.5787, 0.7074, 0.8699], ["O", 0.0457, 0.6636, 0.5312], ["O", 0.028, 0.0752, 0.8834], ["O", 0.5519, 0.6608, 0.5665], ["O", 0.0433, 0.2082, 0.6456], ["Hf", 0.7817, 0.3636, 0.5386], ["O", 0.7681, 0.1699, 0.6564], ["Ga", 0.6276, 0.7144, 0.8164], ["Hf", 0.6665, 0.8805, 0.7414], ["Ga", 0.4198, 0.2349, 0.7206], ["O", 0.0913, 0.2122, 0.9712], ["Hf", 0.2641, 0.5423, 0.6198], ["O", 0.2579, 0.9694, 0.8719], ["O", 0.0067, 0.7052, 0.7985], ["O", 0.3349, 0.195, 0.6679], ["Hf", 0.1856, 0.1121, 0.5229], ["O", 0.4086, 0.8829, 0.4607], ["Ga", 0.6248, 0.0671, 0.6748], ["Hf", 0.6052, 0.8199, 0.5959], ["Hf", 0.8546, 0.4243, 0.9171], ["O", 0.9502, 0.3839, 0.8474], ["Ga", 0.5555, 0.5744, 0.5195], ["O", 0.5983, 0.1876, 0.9592], ["O", 0.7583, 0.5423, 0.9532], ["O", 0.1796, 0.048, 0.7075], ["O", 0.2813, 0.6841, 0.5749], ["O", 0.1316, 0.558, 0.7386], ["O", 0.3524, 0.1123, 0.7491], ["O", 0.3837, 0.3835, 0.7435], ["O", 0.2331, 0.4981, 0.9451], ["O", 0.7612, 0.2942, 0.4856], ["Hf", 0.4122, 0.2605, 0.6055], ["O", 0.2291, 0.7528, 0.4927], ["Ga", 0.8235, 0.16, 0.7494], ["Ga", 0.1855, 0.0966, 0.8985], ["O", 0.3874, 0.6132, 0.7264], ["Ga", 0.7637, 0.4525, 0.7504], ["O", 0.1136, 0.1939, 0.8108], ["Hf", 0.9437, 0.5736, 0.834], ["Hf", 0.0898, 0.592, 0.9216], ["O", 0.3382, 0.8281, 0.7137], ["O", 0.9799, 0.9553, 0.6679], ["O", 0.5758, 0.5702, 0.7937], ["O", 0.194, 0.2711, 0.8871], ["Ga", 0.8122, 0.2861, 0.8363], ["O", 0.4534, 0.8273, 0.6338], ["O", 0.5163, 0.2064, 0.553], ["O", 0.676, 0.958, 0.5463], ["Ga", 0.0047, 0.5114, 0.5554], ["O", 0.287, 0.6765, 0.8011], ["Ga", 0.4564, 0.6333, 0.8991], ["O", 0.226, 0.422, 0.811], ["O", 0.0205, 0.4313, 0.9346], ["O", 0.3015, 0.6784, 0.8908], ["O", 0.7595, 0.2215, 0.5734], ["O", 0.7281, 0.4632, 0.6334], ["Ga", 0.4935, 0.5085, 0.7471], ["Hf", 0.8089, 0.6244, 0.6441], ["O", 0.4414, 0.5026, 0.8626], ["O", 0.1895, 0.6638, 0.6557], ["O", 0.1999, 0.3781, 0.6404], ["O", 0.9236, 0.5882, 0.5982], ["O", 0.6281, 0.4523, 0.5503], ["O", 0.737, 0.7491, 0.5005], ["Hf", 0.5572, 0.5147, 0.6098], ["O", 0.5193, 0.1239, 0.6266], ["Ga", 0.0023, 0.0658, 0.8252], ["Ga", 0.1179, 0.3299, 0.8416], ["O", 0.9093, 0.5958, 0.8966], ["O", 0.6212, 0.8626, 0.7978], ["Hf", 0.9524, 0.9223, 0.9149], ["O", 0.0672, 0.8252, 0.5915], ["Ga", 0.3844, 0.9321, 0.5145], ["O", 0.0908, 0.8007, 0.7238], ["O", 0.4607, 0.8852, 0.5604], ["O", 0.8591, 0.5273, 0.5216], ["Hf", 0.0854, 0.8111, 0.6498], ["Hf", 0.2387, 0.8454, 0.9107], ["O", 0.6076, 0.7285, 0.7216], ["Ga", 0.1888, 0.1295, 0.7629], ["O", 0.1639, 0.2826, 0.7321], ["O", 0.626, 0.674, 0.6428], ["O", 0.1151, 0.5528, 0.86], ["O", 0.7993, 0.3075, 0.7269], ["O", 0.8391, 0.8067, 0.7531], ["O", 0.2881, 0.1317, 0.9423], ["O", 0.8346, 0.3251, 0.9736], ["O", 0.8298, 0.556, 0.705], ["O", 0.2451, 0.9363, 0.5485], ["O", 0.6706, 0.963, 0.6285], ["Hf", 0.953, 0.6603, 0.734], ["Hf", 0.2416, 0.5881, 0.5189], ["O", 0.171, 0.2306, 0.4803], ["O", 0.8606, 0.1577, 0.8059], ["Hf", 0.7268, 0.6712, 0.9064], ["O", 0.3513, 0.8656, 0.9621], ["O", 0.4131, 0.3264, 0.4648], ["O", 0.3644, 0.0896, 0.5012], ["O", 0.6079, 0.5785, 0.4651], ["O", 0.5714, 0.2105, 0.7043], ["O", 0.9564, 0.3581, 0.5637], ["O", 0.5412, 0.6775, 0.9456], ["O", 0.8837, 0.5249, 0.7782], ["O", 0.3683, 0.3372, 0.9782], ["O", 0.0703, 0.7771, 0.9047], ["O", 0.2617, 0.2195, 0.5732], ["O", 0.5366, 0.3537, 0.64], ["O", 0.8074, 0.8175, 0.9114], ["O", 0.5876, 0.1208, 0.4623], ["O", 0.92, 0.8583, 0.5292], ["Ga", 0.7463, 0.189, 0.9427], ["Ga", 0.7795, 0.9134, 0.5065], ["Hf", 0.0962, 0.8381, 0.5315], ["O", 0.8258, 0.049, 0.9455], ["Hf", 0.22, 0.3092, 0.9481], ["Hf", 0.6466, 0.0998, 0.5827], ["O", 0.1402, 0.5172, 0.4759], ["O", 0.7289, 0.0423, 0.7275], ["O", 0.5248, 0.9583, 0.7023], ["O", 0.6211, 0.4508, 0.72], ["Ga", 0.3251, 0.8402, 0.5947], ["O", 0.4217, 0.5794, 0.647], ["Ga", 0.0403, 0.9668, 0.7244], ["O", 0.7157, 0.4998, 0.8757], ["O", 0.7734, 0.7515, 0.5939], ["O", 0.957, 0.1172, 0.722], ["Hf", 0.3413, 0.9875, 0.6885]]}, "definitions": "The barrier for holes is the channel's valence edge less the insulator's, and that for electrons is the insulator's conduction edge less the channel's. By our own rule, the glass's valence edge passes over one filled level for every 20 anions, which in oxides usually puts it 0.2 to 0.7 eV under the highest, and with nitrogen can put it further. Its conduction edge passes over up to as many empty levels that are spread over fewer than ten atoms.", "run_times": ["r²SCAN and HSE06 on the channel's crystal in our DFT code (8 atoms): 46 s on 16 vCPUs (Intel Xeon).", "melt, quench and vibrations of the glass with PET-MAD, 6 runs (110 atoms): 1,076 to 1,685 s each on 4 vCPUs (Intel Xeon).", "r²SCAN relaxation of the glass in our DFT code, 6 runs (110 atoms): 216 to 539 s each on 16 vCPUs (AMD EPYC).", "levels of the glass in our DFT code, once with HSE06 and twice with dielectric-dependent PBE0, 6 runs (110 atoms): 463 to 854 s each on 16 vCPUs (AMD EPYC, Intel Xeon).", "melt and quench of the insulator on the channel with PET-MAD, 10 runs (243 atoms): 553 to 1,423 s each on 16 vCPUs (AMD EPYC, Intel Xeon).", "r²SCAN relaxation of the stack in our DFT code, 10 runs (243 atoms): 373 to 686 s each on 16 vCPUs (AMD EPYC, Intel Xeon)."]}